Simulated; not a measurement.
{"formula": "AuSnNb2S4", "space_group": "P-3m1", "property": "relaxed structure and formation energy", "method": {"name": "r²SCAN", "program": "dft", "known_error": "On compounds other than oxides and halides in our tests, it missed measured formation enthalpies by 0.06 eV per atom and volumes by 1.6% on average. Its competing phases and elements may have used any of our builds. Put on one zero, their energies agreed within 0.13 meV per atom in nine of ten, but about one magnetic run in fifty ended in another state."}, "notes": ["A learned potential took the relaxation's first steps, and DFT finished it. No distortion of lower symmetry was looked for, except any that an order of spins or orbitals brings, so the crystal may be unstable against one.", "The values with spin–orbit coupling rest on a further run, with no atom moved. All the others leave it out.", "The hull is built from a list of measured and predicted phases of these elements, in the same method. Most of those were relaxed by a learned potential and then loosely by DFT, which in a few left the potential's cell as it was.", "In our tests the cohesive energies of 22 transition metals missed by 0.4 eV per atom on average, and a compound carries its elements' errors in proportion.", "The states at the Fermi level are averaged over about 0.1 eV.", "A label such as S1 counts that element's sites, in the structure's order.", "Our list of phases has no other structure of this formula, so none was compared."], "values": {"formation_energy_eV_per_atom": -0.97, "energy_above_hull_meV_per_atom": 25, "cohesive_energy_eV_per_atom": 4.89, "band_gap_eV": 0.0, "states_at_fermi_level_per_eV_per_atom": 0.22, "unenhanced_sommerfeld_coefficient_mJ_per_K2_per_mol_of_atoms": 0.52, "density_g_per_cm3": 6.54, "volume_Å3_per_atom": 19.98, "magnetic_order": "none", "formation_energy_with_spin_orbit_eV_per_atom": -0.965, "band_gap_with_spin_orbit_eV": 0.0, "states_at_fermi_level_with_spin_orbit_per_eV_per_atom": 0.19, "dimensions_of_bonding": 3, "is_polar": false, "nearest_neighbours_Å": {"Au–S": 2.32, "Nb–S": 2.47, "Sn–S": 2.81}, "neighbours": {"Au": "2 S at 2.32 Å (180° apart)", "Sn": "2 S at 2.81 Å (180° apart) and 6 Sn at 3.35 Å", "Nb": "6 S (3 at 2.47 and 3 at 2.48 Å) and 6 Nb at 3.35 Å [NbS₆ trigonal prism]", "S1": "1 Au at 2.32 Å and 3 Nb at 2.47 Å", "S2": "3 Nb at 2.48 Å and 1 Sn at 2.81 Å"}, "shortest_distances_of_other_pairs_Å": {"Au–Au": 3.35}, "lowest_mixture_of_other_formulas": [{"formula": "SnNb3S6", "space_group": "P6_322", "share_of_atoms": 0.833, "formation_energy_eV_per_atom": -1.182, "structure_is_from": "the Materials Project"}, {"formula": "AuSn", "space_group": "P6_3/mmc", "share_of_atoms": 0.083, "formation_energy_eV_per_atom": -0.13, "structure_is_from": "the Materials Project"}, {"formula": "Au", "share_of_atoms": 0.083}], "energy_above_that_mixture_meV_per_atom": 25}, "structure": {"cell": {"a": 3.351, "c": 16.434}, "sites": [["Au", "1a", 0, 0, 0], ["Sn", "1b", 0, 0, 0.5], ["Nb", "2d", "1/3", "2/3", 0.2348], ["S", "2c", 0, 0, 0.1411], ["S", "2c", 0, 0, 0.3287]], "relaxed_in": "r²SCAN", "before_relaxation": {"source": "a calculated one from the Open Quantum Materials Database", "space_group": "P-3m1", "cell": {"a": 3.354, "c": 16.549}, "sites": [["Au", "1a", 0, 0, 0], ["Sn", "1b", 0, 0, 0.5], ["Nb", "2d", "1/3", "2/3", 0.2353], ["S", "2c", 0, 0, 0.1416], ["S", "2c", 0, 0, 0.3296]]}}, "notes_on_the_results": {"notes": ["Through its 6 S, Nb shares edges with 6 Nb. That count leaves out Au and Sn.", "The formation energy is relative to fcc Au, grey Sn, bcc Nb and orthorhombic S₈.", "No lower state came from starting with parallel spins. The first, coarse run had moments, which died in the relaxation."]}, "run_times": {"relaxation_and_ground_state": ["The learned potential PET-MAD, first guess at the structure, which DFT may not use (8 atoms): 11 s on 4 vCPUs (AMD EPYC).", "r²SCAN single point, 5 runs (8 atoms): from 8 s (324 k-points, light settings) to 13 s (324 k-points, spin-polarised, light settings) on 4 vCPUs (AMD EPYC), summing to 54 s.", "r²SCAN relaxation, 3 runs (8 atoms): from 8 s (576 k-points, 4 steps) to 10 s (288 k-points, spin-polarised, 5 steps) on 16 vCPUs (AMD EPYC), summing to 28 s.", "r²SCAN single point with band energies (8 atoms, 288 k-points, bands at 172 k-points): 8 s on 16 vCPUs (AMD EPYC).", "r²SCAN single point with density of states (8 atoms, 144 k-points, 1,152-point k-mesh for the density of states): 17 s on 4 vCPUs (AMD EPYC).", "r²SCAN+SOC single point with density of states (8 atoms, 144 k-points, 1,152-point k-mesh for the density of states): 14 s on 16 vCPUs (AMD EPYC).", "Together these used 19 vCPU-minutes."]}}